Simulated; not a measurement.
{"formula": "ScMgGe", "space_group": "Pnma", "property": "a calculation that gave no result", "of": {"calculation": "magnetocrystalline anisotropy", "settings": {"functional": "r2SCAN", "self-consistent": false}}, "method": {"name": "magnetocrystalline anisotropy, for the crystal as relaxed in r²SCAN", "program": "dft"}, "caution": "The crystal's structure or ground state is in some doubt; see the notes after the results.", "structure": {"cell": {"a": 6.858, "b": 4.082, "c": 8.367}, "sites": [["Sc", "4c", 0.0347, 0.25, 0.1707], ["Mg", "4c", 0.1435, 0.25, 0.5599], ["Ge", "4c", 0.251, 0.25, 0.8701]], "relaxed_in": "r²SCAN", "starting_structure": "a calculated one from the Alexandria database"}, "ground_state": {"method": "r²SCAN", "program": "dft", "energy_above_hull_meV_per_atom": 33, "magnetic_order": "ferromagnetic"}, "notes_on_the_results": {"notes": ["The anisotropy is not settled, since the spins' response to spin–orbit coupling could not be solved.", "The remaining notes are on the crystal's structure and ground state.", "DFT often gives a metal weak moments that the real one lacks, so this one's may not be real."]}, "run_times": {"this_calculation": ["r²SCAN single point with force-theorem magnetic anisotropy, stopped by an error (12 atoms, 250 k-points, spin-polarised): 81 s on 16 vCPUs (Intel Xeon)."]}}